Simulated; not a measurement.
{"formula": "C13H11ClN2O7", "space_group": "P-1", "property": "band gap", "method": {"name": "HSE06, without phonons or spin–orbit coupling, but for the values that name the coupling", "program": "dft", "known_error": ""}, "notes": ["HSE06's band edges were sought on its k-mesh, at points where the ground state's bands lie at or near their edges, and where its own levels pointed to a narrower gap. So a place that symmetry doesn't fix is usually taken from those bands, and is only rough.", "Coordinates of k are in the reciprocal axes of the conventional cell."], "structure": {"cell": {"a": 7.755, "b": 7.858, "c": 12.554, "alpha": 105.5, "beta": 105.53, "gamma": 98.63}, "sites": [["C", "2i", 0.1191, 0.331, 0.3982], ["C", "2i", 0.1349, 0.7164, 0.2089], ["C", "2i", 0.1493, 0.4045, 0.2244], ["C", "2i", 0.1633, 0.8443, 0.1548], ["C", "2i", 0.1607, 0.369, 0.5175], ["C", "2i", 0.178, 0.5499, 0.1702], ["C", "2i", 0.1994, 0.4547, 0.353], ["C", "2i", 0.2433, 0.5145, 0.0756], ["C", "2i", 0.2731, 0.6481, 0.0261], ["C", "2i", 0.2759, 0.9538, 0.0165], ["C", "2i", 0.2883, 0.5298, 0.5896], ["C", "2i", 0.3266, 0.6162, 0.428], ["C", "2i", 0.3741, 0.6534, 0.5479], ["H", "2i", 0.0214, 0.2065, 0.3393], ["H", "2i", 0.0751, 0.7475, 0.2782], ["H", "2i", 0.0998, 0.2754, 0.5544], ["H", "2i", 0.1316, 0.9761, 0.1795], ["H", "2i", 0.1717, 0.032, 0.0159], ["H", "2i", 0.2748, 0.3856, 0.0415], ["H", "2i", 0.2756, 0.8925, 0.928], ["H", "2i", 0.3255, 0.6296, 0.9532], ["H", "2i", 0.3929, 0.7101, 0.3935], ["H", "2i", 0.4102, 0.0418, 0.0721], ["H", "2i", 0.4721, 0.7765, 0.6086], ["O", "2i", 0.0849, 0.2471, 0.1605], ["O", "2i", 0.105, 0.0769, 0.6693], ["O", "2i", 0.2099, 0.5237, 0.7528], ["O", "2i", 0.2963, 0.2264, 0.8658], ["O", "2i", 0.336, 0.9467, 0.7586], ["O", "2i", 0.4195, 0.2121, 0.7108], ["O", "2i", 0.4913, 0.6522, 0.7774], ["N", "2i", 0.2344, 0.8097, 0.0666], ["N", "2i", 0.3334, 0.5714, 0.7156], ["Cl", "2i", 0.2892, 0.1161, 0.7511]], "relaxed_in": "r²SCAN+rVV10", "starting_structure": "a measured one from the Crystallography Open Database"}, "values": {"band_gap_eV": 3.72, "gap_type": "indirect", "valence_top_at": "near k = (0.33, 0.33, −0.67)", "conduction_bottom_at": "Γ", "least_direct_gap_eV": 3.77, "least_direct_gap_at": "near k = (0.33, −0.33, 0)", "band_gap_with_spin_orbit_eV": 3.72}, "ground_state": {"method": "r²SCAN+rVV10", "program": "dft", "energy_above_hull_meV_per_atom": 565, "band_gap_eV": 2.67, "magnetic_order": "none"}, "notes_on_the_results": {"notes": ["Spin–orbit coupling doesn't change the gap in r²SCAN on this structure, and so is taken not to change HSE06's."]}, "run_times": {"this_property": ["HSE06 single point with band energies (68 atoms, 18 k-points, bands at 7 k-points): 61 s on 32 vCPUs (Intel Xeon).", "r²SCAN single point, 2 runs (68 atoms): 8 s (18 k-points) and 44 s (72 k-points) on 16 vCPUs.", "r²SCAN single point with band energies, 2 runs (68 atoms, 18 k-points): 17 s (bands at 45 k-points) and 27 s (bands at 81 k-points) on 16 vCPUs (AMD EPYC).", "r²SCAN+SOC single point with band energies (68 atoms, 18 k-points, with a search for the band edges over many further k-points): 34 s on 16 vCPUs (AMD EPYC).", "Together these used 67 vCPU-minutes.", "Of these, the runs added for a study of the band edges with spin–orbit coupling (methods run: r²SCAN, r²SCAN+SOC) used 35 vCPU-minutes.", "A calculation may also rest on runs that weren't added for it."]}}